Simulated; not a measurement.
{"material": "amorphous Fe₈₀B₁₀Co₁₀", "nominal_atomic_percent": {"B": 10.0, "Co": 10.0, "Fe": 80.0}, "how_its_cells_were_made": "The learned potential PET-OMat-S 1.0 cooled 4 melts of about 100 atoms (starting temperature 2500 to 3000 K) at 69 to 83 K/ps, with its pressure corrected to DFT's, to 45% of their starting temperature, and then to 300 K in a few ps. VASP, in r²SCAN at one k-point, with collinear spin from a ferromagnetic start, then relaxed each glass's atoms and volume at 0 K. So fast a quench leaves more disorder than a real glass has, and the composition may really crystallise or unmix.", "cell": "Number 3 of 4. One cell's values scatter about the glass's.", "atoms_in_the_cell": {"B": 10, "Co": 10, "Fe": 80}, "structure": {"method": "A learned potential's quench, relaxed in r²SCAN by VASP.", "cubic_cell_side_angstrom": 10.406, "positions_angstrom": {"B": [[0.36, 9.96, 6.93], [5.08, 8.25, 2.78], [2.73, 4.84, 6.47], [7.38, 3.46, 4.75], [8.76, 4.22, 9.47], [8.94, 7.84, 2.35], [7.77, 7.67, 6.22], [0.7, 5.07, 3.38], [3.9, 8.17, 10.24], [0.04, 4.21, 2.02]], "Co": [[8.59, 4.68, 1.02], [10.22, 6.31, 1.7], [1.52, 1.85, 0.4], [2.36, 9.5, 10.29], [7.55, 0.5, 8.26], [7.75, 2.9, 8.22], [1.5, 2.67, 8.69], [1.85, 6.86, 3.73], [9.83, 1.44, 7.24], [7.03, 10.27, 4.4]], "Fe": [[4.67, 10.4, 5.66], [4.26, 5.86, 5.36], [6.33, 3.96, 6.61], [7.37, 2.88, 0.23], [9.55, 2.33, 1.66], [9.57, 9.96, 8.87], [5.45, 1.71, 7.55], [8.99, 4.46, 3.5], [7.42, 6.35, 2.8], [4.24, 5.69, 7.77], [3.17, 1.29, 7.12], [0.38, 5.1, 5.59], [5.45, 7.31, 0.97], [2.45, 4.54, 4.39], [9.91, 6.73, 3.98], [1.67, 5.47, 8.34], [2.45, 9.34, 6.67], [0.28, 0.0, 0.63], [0.61, 8.18, 8.21], [10.16, 3.97, 7.99], [7.73, 6.88, 0.45], [7.94, 5.74, 5.2], [8.31, 5.28, 7.54], [8.31, 0.45, 0.38], [3.72, 8.11, 4.44], [4.79, 10.24, 3.21], [2.91, 7.68, 8.53], [1.87, 3.13, 2.28], [6.31, 6.51, 6.9], [3.18, 8.21, 1.9], [8.47, 8.42, 4.42], [5.32, 3.38, 9.43], [0.58, 8.61, 5.27], [2.31, 9.81, 3.95], [4.18, 3.82, 2.99], [4.8, 2.11, 1.46], [9.09, 3.31, 5.92], [9.75, 6.17, 9.42], [4.83, 9.81, 0.82], [4.15, 3.28, 5.72], [3.13, 1.78, 4.01], [8.82, 9.39, 6.67], [6.82, 0.93, 2.1], [3.8, 5.99, 10.21], [8.14, 7.77, 8.43], [2.29, 5.48, 1.79], [4.45, 6.26, 2.93], [1.45, 7.17, 0.08], [7.47, 1.46, 6.07], [8.43, 1.92, 3.76], [3.49, 3.51, 8.01], [5.5, 7.55, 8.94], [0.55, 4.28, 0.03], [4.4, 9.82, 8.48], [3.12, 3.7, 0.19], [0.42, 2.94, 4.17], [2.78, 0.45, 1.79], [3.6, 1.4, 9.65], [9.75, 6.97, 6.59], [5.98, 1.06, 9.93], [9.03, 10.05, 2.59], [9.43, 8.45, 0.36], [4.42, 7.98, 6.69], [5.74, 2.03, 4.21], [6.72, 5.32, 9.35], [5.61, 4.81, 1.13], [0.69, 0.88, 2.99], [1.39, 0.9, 5.64], [6.89, 9.15, 9.97], [2.12, 6.86, 6.24], [9.68, 2.05, 9.54], [6.45, 9.24, 7.06], [6.0, 4.85, 4.17], [1.44, 0.37, 8.56], [9.64, 0.34, 4.97], [6.09, 7.84, 4.66], [7.02, 8.83, 2.19], [0.74, 8.66, 2.35], [1.58, 3.14, 6.38], [6.96, 3.4, 2.54]]}}, "density": {"method": "The volume that VASP's r²SCAN gave after the learned potential's quench.", "known_error": "Against 31 measured amorphous metals it was 3% high on average, and its root-mean-square error in a change was 9%.", "g_per_cm3": 7.61}}